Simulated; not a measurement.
{"formula": "AgCu3F7", "space_group": "P-1", "property": "magnetic ground state among collinear orders", "method": {"name": "r²SCAN", "program": "dft", "known_error": "On insulators without a U in our tests, it told rightly whether a magnet has a net moment or is an antiferromagnet in 124 of 135, missed measured ordered moments by 0.4 μB on average, and gave an order to 9 of 22 that really have none. Its competing phases and elements may have used any of our builds. Put on one zero, their energies agreed within 0.13 meV per atom in nine of ten, but about one magnetic run in fifty ended in another state."}, "notes": ["The moments are spins alone, and a site's is that within a sphere whose radius is about 0.4 of its atom's shortest bond.", "A label such as Cu1 counts that element's sites, in the structure's order."], "caution": "Some of these results are doubtful; see the notes after them.", "values": {"magnetic_order": "antiferromagnetic", "kind_of_order_is_decided_in_this_method": true, "net_moment_μB_per_formula_unit": 0.0, "site_moments_μB": {"Cu1": [0.74, -0.74], "Cu2": [0.74, -0.74], "F3": [0.07, -0.07]}, "list_of_orders": [{"order": "the ground state's order (spins opposed in none of the Cu–Cu pairs at 3.13 Å, all at 3.16 Å, half at 3.89 Å, all at 3.95 Å and half at 5.21 Å)", "energy_meV_per_magnetic_atom": -8.8}, {"order": "spins opposed in none of the Cu–Cu pairs at 3.13 Å, none at 3.16 Å, half at 3.89 Å, all at 3.95 Å and half at 5.21 Å", "energy_meV_per_magnetic_atom": -8.0}, {"order": "spins opposed in all of the Cu–Cu pairs at 3.13 Å, half at 3.16 Å, none at 3.89 Å, all at 3.95 Å and all at 5.21 Å", "energy_meV_per_magnetic_atom": -6.4}, {"order": "spins opposed in all of the Cu–Cu pairs at 3.13 Å, half at 3.16 Å, all at 3.89 Å, all at 3.95 Å and all at 5.21 Å", "energy_meV_per_magnetic_atom": -6.3}, {"order": "parallel spins", "energy_meV_per_magnetic_atom": 0}]}, "structure": {"cell": {"a": 5.299, "b": 5.318, "c": 5.569, "alpha": 70.73, "beta": 70.38, "gamma": 82.45}, "sites": [["Ag", "1a", 0, 0, 0], ["Cu", "1e", 0.5, 0.5, 0], ["Cu", "2i", 0.3178, 0.7686, 0.4543], ["F", "1b", 0, 0, 0.5], ["F", "2i", 0.1999, 0.6168, 0.2454], ["F", "2i", 0.3347, 0.3375, 0.7391], ["F", "2i", 0.4353, 0.816, 0.7308]], "relaxed_in": "r²SCAN", "starting_structure": "a calculated one from the Alexandria database"}, "ground_state": {"method": "r²SCAN", "program": "dft", "energy_above_hull_meV_per_atom": 77}, "notes_on_the_results": {"notes": ["By their coarse meshes of k-points, the list's energies can be several meV off.", "The crystal's relaxation began in space group C2/m with 11 atoms in the primitive cell, and didn't keep that symmetry.", "Spins are opposed in all of the Cu1–Cu2 pairs at 3.12 Å and in none of the Cu2–Cu2 pairs at 3.22 Å. The spins form alternating (010) layers, 1.4 to 2.3 Å apart. The pairs that F bridges at over 140° are Cu–F–Cu at 3.89 Å (180°), all opposed.", "This is the lowest state found from 14 collinear starts. The list's distances and energies, per Cu, are from rougher runs with fewer k-points, on the structure relaxed from parallel spins. With the two compared states relaxed and with the full k-points, this state lies 18.3 meV per Cu below parallel spins. The list leaves out further states, from −6.0 up.", "Without a U, the gap in r²SCAN of a compound with moments on an open d shell can be several times too narrow."]}}